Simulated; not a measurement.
{"formula": "CuMg30SnO32", "space_group": "P4/mmm", "property": "effective masses", "method": {"name": "r²SCAN without spin–orbit coupling or phonons, as the bare bands' conductivity masses, averaged over each edge's carriers at 300 K", "program": "The DFT code and BoltzTraP2 26.3.1", "known_error": "Our tests don't cover masses that fail their checks, or that are from a gap under 0.1 eV."}, "notes": ["Carrier masses, by BoltzTraP2 on the DFT code's bands in r²SCAN without spin–orbit coupling, whose gap is 0.08 eV. They are averaged over the carriers in all of a band edge's valleys at 300 K, with one relaxation time. The figures in these notes are only a guide, and aren't given as values.", "The calculated cell is nearly 32 copies of a smaller one. That folds the bands, so the next band can be the same one, brought from another wavevector.", "The remaining notes are on the crystal's structure and ground state.", "r²SCAN binds monovalent Cu in oxides too weakly against divalent Cu and the metal, by about 0.1 eV for each Cu atom in our test against measurement. So it makes Cu₂O unstable against CuO and Cu, though the real one is stable.", "r²SCAN can choose the wrong magnetic order, or give one to a crystal that really has none."], "caution": "Some of these results are doubtful; see the notes after them.", "structure": {"cell": {"a": 8.491, "c": 8.466}, "sites": [["Cu", "1a", 0, 0, 0], ["Mg", "1c", 0.5, 0.5, 0], ["Mg", "1d", 0.5, 0.5, 0.5], ["Mg", "2e", 0, 0.5, 0.5], ["Mg", "2f", 0, 0.5, 0], ["Mg", "4j", 0.2488, 0.2488, 0], ["Mg", "4k", 0.2548, 0.2548, 0.5], ["Mg", "8s", 0.254, 0, 0.2421], ["Mg", "8t", 0.2503, 0.5, 0.2484], ["Sn", "1b", 0, 0, 0.5], ["O", "2g", 0, 0, 0.2448], ["O", "2h", 0.5, 0.5, 0.2506], ["O", "4i", 0, 0.5, 0.2509], ["O", "4l", 0.2642, 0, 0], ["O", "4m", 0.2619, 0, 0.5], ["O", "4n", 0.2522, 0.5, 0], ["O", "4o", 0.2519, 0.5, 0.5], ["O", "8r", 0.2493, 0.2493, 0.2506]], "relaxed_in": "r²SCAN", "starting_structure": "a calculated one from the Materials Project"}, "values": {"electron_mass_mₑ": null, "hole_mass_mₑ": null}, "ground_state": {"method": "r²SCAN", "program": "dft", "energy_above_hull_meV_per_atom": 75, "magnetic_order": "ferromagnetic", "kind_of_order_is_decided_in_this_method": false}, "notes_on_the_results": {"notes": ["Electrons: 2.38 mₑ in the ab plane and 1.98 along c, with a harmonic mean of 2.23. Their density-of-states mass, that of one band with both spins which would hold as many carriers as all their valleys do, is 1.82 mₑ. At the edge's own wavevector, the next band of its spin lies 2.11 eV higher. Among the states within 0.1 eV of the edge, that vertical distance falls to about 1.97 eV. The other spin's edge lies about 1.88 eV higher.", "Holes: 2.57 mₑ in the ab plane and 0.87 along c, with a harmonic mean of 1.56. Their density-of-states mass, that of one band with both spins which would hold as many carriers as all their valleys do, is 1.06 mₑ. At the edge's own wavevector, the next band of its spin lies 1.13 eV lower. Among the states within 0.1 eV of the edge, that vertical distance falls to about 1.03 eV. The other spin's edge lies about 0.82 eV lower.", "With a gap under 0.1 eV the masses are unsure, since a slight error in the levels could close it, or change a light mass greatly.", "The remaining notes are on the crystal's structure and ground state.", "Learned potentials relaxed some other structures of this formula and put them higher, and DFT didn't calculate them, so one may still be lower.", "The magnetic order is undecided, since no order with opposed spins was tried.", "In r²SCAN, a gap as narrow as this crystal's is often half the real one, or less."]}, "run_times": {"this_property": ["r²SCAN single point with band energies, 5 runs (64 atoms, 360 k-points, spin-polarised): from 1.9 min (bands at 148 k-points) to 12 min (bands at 320 k-points) on 16 vCPUs, summing to 27 min.", "BoltzTraP2, band interpolation and Boltzmann transport (64 atoms, 2 bands, 328 irreducible k-points): 2 s on 4 vCPUs (AMD EPYC).", "Together these used 7.1 vCPU-hours."]}}